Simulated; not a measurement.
{"formula": "Sn0.733Y0.267Te", "space_group": "Fm-3m", "property": "random alloy", "of": {"alloy": "Sn1-xYxTe", "x": 0.267}, "method": {"name": "r²SCAN+rVV10 on a special quasirandom cell of 60 atoms, at 0 K and without the entropy of mixing; the gap is HSE06's without spin–orbit coupling, from that cell's highest filled level to its lowest empty one", "program": "The DFT code, and icet 4.0 for the arrangement"}, "notes": ["The gap is that of one small arrangement, whose outermost levels may lie on a few atoms, so it can differ in a larger cell.", "Neither end member was found to have moments, and the cell was calculated without spin.", "Spin–orbit coupling is left out, which may narrow the gap.", "The distances are means over each shared site's 6 nearest atoms in the structure that is given, and leave out any bond that the cell has formed since.", "Our list of phases has no other structure of this formula, so none was compared."], "caution": "Some of these results are doubtful; see the notes after them.", "values": {"band_gap_eV": 0.5, "mixing_energy_meV_per_atom": -4.7, "interaction_parameter_eV_per_shared_site": -0.048, "formation_energy_eV_per_atom": -0.624, "density_g_per_cm3": 5.92, "volume_Å3_per_atom": 33.44, "volume_above_vegards_law_percent": 9.6, "mean_lengths_of_the_given_structures_bonds_Å": {"Sn–Te": 3.38, "Y–Te": 3.11}}, "structure": {"cell": {"a": 6.472}, "sites": [[{"Sn": 0.733, "Y": 0.267}, "4a", 0, 0, 0], ["Te", "4b", 0.5, 0.5, 0.5]], "relaxed_in": "r²SCAN+rVV10", "starting_structure": "one between the relaxed SnTe and YTe, both begun in the structure of SnTe, which is a measured one from the Crystallography Open Database"}, "ground_state": {"method": "r²SCAN+rVV10", "program": "dft", "energy_above_hull_meV_per_atom": 108}, "notes_on_the_results": {"notes": ["The cell didn't keep the structure that is given, since its atoms moved up to 1.8 Å from their sites and it was strained by 9%, so its values are those of a distorted form.", "By a learned potential, YTe would distort in this structure and gain 7 meV per atom. Its energy and volume leave that out, while the alloy's cell was free to distort, so the mixing energy may be too low, and the departure from Vegard's law may be the distortion's.", "Among measured and predicted phases the hull is of SnTe (Fm-3m), Y2Te3 (Fddd) and Sn, and lies 113 meV per atom below the end members in this structure, from which the mixing energy is taken.", "The structure is the supercell's average, in SnTe's symmetry, and the atoms lie up to 1.75 Å from its sites. A learned potential took the relaxation's first steps, and DFT finished it.", "The formation energy is relative to grey Sn, hcp Y (ferromagnetic in r²SCAN+rVV10, unlike the real metal; the moments lower it by about 40 meV per atom) and trigonal Te."], "on_the_method": {"known_error": "In our tests on 27 semiconductors to which it gave under 1 eV, HSE06 missed the measured gap by 0.2 eV on average."}}, "run_times": {"this_property": ["r²SCAN+rVV10 single point, 7 runs (2 atoms): from 4 s (5×5×5 k-mesh, spin-polarised) to 7 s (1,024 k-points, spin-polarised, light settings) on 4 vCPUs (AMD EPYC), summing to 38 s.", "r²SCAN+rVV10 single point (60 atoms, 48 k-points): 3.0 min on 16 vCPUs (AMD EPYC).", "r²SCAN+rVV10 relaxation, 5 runs (2 atoms): from 5 s (7×7×7 k-mesh, 4 steps) to 11 s (15×15×15 k-mesh, 3 steps) on 4 vCPUs (AMD EPYC), summing to 37 s.", "r²SCAN+rVV10 relaxation (60 atoms, 3×3×3 k-mesh, 6 steps): 5.0 min on 16 vCPUs (AMD EPYC).", "r²SCAN+rVV10 single point with band energies, 4 runs (2 atoms): from 4 s (7×7×7 k-mesh, bands at 11 k-points) to 7 s (7×7×7 k-mesh, bands at 377 k-points) on 4 vCPUs (AMD EPYC), summing to 22 s.", "r²SCAN+rVV10 single point with band energies, 2 runs (60 atoms, 18 k-points): 3.7 min (bands at 38 k-points) and 4.8 min (bands at 46 k-points) on 16 vCPUs (AMD EPYC).", "r²SCAN+rVV10 single point with density of states (2 atoms, 13×13×13 k-mesh): 5 s on 4 vCPUs (AMD EPYC).", "r²SCAN+rVV10+SOC single point with density of states (2 atoms, 13×13×13 k-mesh): 10 s on 16 vCPUs (AMD EPYC).", "r²SCAN+rVV10+SOC single point with band energies (2 atoms, 13×13×13 k-mesh, bands at 9 k-points): 10 s on 4 vCPUs (AMD EPYC).", "r²SCAN+rVV10+SOC single point with band energies (2 atoms, 13×13×13 k-mesh, with a search for the band edges over many further k-points): 6 s on 16 vCPUs (AMD EPYC).", "The learned potential PET-MAD, first guess at the structure, which DFT may not use (2 atoms): 10 s on 4 vCPUs (Intel Xeon).", "The learned potential PET-MAD, relaxations of the shaken end members, with the choice of their supercell (60 atoms): 88 s on 4 vCPUs (Intel Xeon).", "icet and the learned potential PET-MAD, search for a special quasirandom structure, and its relaxation to start DFT from (60 atoms): 28 s on 4 vCPUs (Intel Xeon).", "r²SCAN+rVV10 relaxation, unconverged, 9 runs (60 atoms, 3×3×3 k-mesh): from 7.3 min to 9.8 min (both of those: 6 steps) on 16 vCPUs (AMD EPYC), summing to 75 min.", "HSE06 single point with band energies (60 atoms, 4 k-points, bands at 3 k-points): 7.4 min on 32 vCPUs (AMD EPYC).", "Together these used 29 vCPU-hours.", "Of these, the runs added for a random alloy's supercell (methods run: r²SCAN+rVV10, a learned potential, HSE06) used 28 vCPU-hours.", "A calculation may also rest on runs that weren't added for it.", "Its runs, timed or not, include those on its pure end members."]}}